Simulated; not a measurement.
{"formula": "Ba2Zn3Ga2", "space_group": "C2/m", "property": "orbital make-up of the electronic states", "method": {"name": "r²SCAN, with Löwdin's projections of the states", "program": "our DFT code", "known_error": "In our tests on 61 crystals, our DFT code and VASP agreed within 0.05 eV on a centre and 1 point on a share nine times in ten, but another choice of orbitals often changes a share by 10 to 60% of itself, and typically moves a centre by 0.1 eV, or by 0.3 for an early metal's d and 0.7 for a metal's p."}, "notes": ["Our DFT code projects the states on free atoms' orbitals, made orthogonal by Löwdin's method, and our own script averages over energy, so counts and shares are approximate.", "A shell's centre is the mean energy of the middle 80% of its filled states, over all its element's atoms, and its marks are the means around their 10% and 90% points. Its count includes its share of the bonds, so a formally empty shell has one too.", "In our tests against measurement (in arXiv:1505.05245 and arXiv:2007.11150), r²SCAN put the d states of Zn and Cd 1.6 to 3.2 eV too high.", "Energies are from the Fermi level, and states are counted down to −17 eV. A shell may have gaps between its marks, so its centre is a mean and needn't be a level. Weight in a distant band can pull a mark far out, and the centre too.", "Densities of states are of both spins, and are converged to about 5%, except beside narrow peaks and in dips. Those at the Fermi level are averaged over about 0.1 eV, so beside a steep edge they take in its tail.", "The rest of the states lies in shells that aren't named, such as most elements' outer s, or in no orbital, as between the atoms. Most metals' empty p shells aren't projected on, so their neighbours' counts and shares take in part of that weight.", "The empty d shell of Ba is projected on for the shares, and not for the counts.", "The d shell of Ba is wide enough to take in part of the neighbours' states, so its weight at the Fermi level can be too high.", "These states are calculated without spin–orbit coupling, which would split Ba 5p."], "caution": "The crystal's structure or ground state is in some doubt; see the notes after the results.", "values": {"filled_shells": {"Ba 5p": {"electrons_per_atom": 6.0, "centre_eV": -13.89, "lower_mark_eV": -14.1, "upper_mark_eV": -13.8}, "Zn 3d": {"electrons_per_atom": 10.0, "centre_eV": -7.45, "lower_mark_eV": -8.0, "upper_mark_eV": -7.1}, "Ga 4s": {"electrons_per_atom": 1.6, "centre_eV": -5.86, "lower_mark_eV": -8.7, "upper_mark_eV": -2.2}, "Ga 4p": {"electrons_per_atom": 3.2, "centre_eV": -2.06, "lower_mark_eV": -6.8, "upper_mark_eV": -0.3}}, "states_at_the_fermi_level_per_eV_per_atom": 0.64, "mean_states_per_eV_per_atom_in_ranges_from_the_fermi_level": {"−1.5 to 0 eV": 0.55, "−0.3 to 0 eV": 0.71, "0 to 0.3 eV": 0.6, "0 to 1.5 eV": 0.52}, "shares_at_the_fermi_level_percent": {"Ba 5d": 40, "Ga 4p": 34, "Ga 4s": 2, "Zn 3d": 1, "the rest": 23}, "states_at_the_fermi_level_per_eV_per_atom_of_its_element": {"Ba 5d": 0.9, "Zn 3d": 0.01, "Ga 4s": 0.038, "Ga 4p": 0.76}}, "structure": {"cell": {"a": 12.541, "b": 4.291, "c": 7.093, "beta": 102.75}, "sites": [["Ba", "4i", 0.3194, 0, 0.2714], ["Zn", "2a", 0, 0, 0], ["Zn", "4i", 0.0462, 0, 0.3611], ["Ga", "4i", 0.4087, 0, 0.8289]], "relaxed_in": "r²SCAN", "starting_structure": "a calculated one from the Alexandria database"}, "ground_state": {"method": "r²SCAN", "program": "our DFT code", "energy_above_hull_meV_per_atom": 71, "magnetic_order": "ferromagnetic", "kind_of_order_is_decided_in_this_method": false}, "notes_on_the_results": {"notes": ["Within 1.5 eV of the Fermi level the density of states, per eV and atom and averaged over about 0.1 eV, is highest (0.74) at −0.15 eV. It stays above half of that from −1.53 to +1.43 eV, which reaches beyond those 1.5 eV. Within 1.5 eV of the Fermi level it is lowest (0.31) at the upper end of that range.", "The remaining notes are on the crystal's structure and ground state.", "The magnetic order is undecided, since no order with opposed spins was tried. DFT often gives a metal weak moments that the real one lacks, so this one's may not be real."]}, "run_times": {"this_property": ["Our DFT code, r²SCAN single point with density of states, 2 runs (7 atoms, 405 k-points, 2,560-point k-mesh for the density of states, spin-polarised): 98 s to 1.8 min each on 16 vCPUs (AMD EPYC).", "Of these, the runs added for the analysis of the shells (methods run: r²SCAN) used 29 vCPU-minutes.", "Of these, the runs added for the analysis of the Fermi level (methods run: r²SCAN) used 26 vCPU-minutes.", "A calculation may also rest on runs that weren't added for it."]}}